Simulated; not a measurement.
{"formula": "KSrCuH4", "space_group": "P2_1/m", "property": "band gap under pressure", "method": {"name": "r²SCAN, from cells of slightly less and more volume with the shape and atoms relaxed, at 0 K", "program": "dft", "known_error": "In our tests of r²SCAN on nine mostly stiff crystals without moments, the gap's dE/d ln V was on average 1.0 eV from the measured one and its dE/dP 7 meV per GPa, though a soft crystal's error per GPa can be many times that."}, "notes": ["The remaining notes are on the crystal's structure and ground state.", "The gap in r²SCAN is typically 20 to 30% too narrow, by our tests."], "caution": "Some of these results are doubtful; see the notes after them.", "values": {"gap_slope_with_pressure_meV_per_GPa": -14.9, "gap_slope_with_log_volume_eV": 0.32, "least_direct_gap_slope_with_log_volume_eV": -0.36, "hydrostatic_bulk_modulus_GPa": 21.8}, "structure": {"cell": {"a": 5.489, "b": 5.521, "c": 7.528, "beta": 95.28}, "sites": [["K", "2e", 0.2403, 0.25, 0.4008], ["Sr", "2e", 0.7243, 0.25, 0.9828], ["Cu", "2e", 0.2146, 0.25, 0.8073], ["H", "2e", 0.2054, 0.25, 0.025], ["H", "2e", 0.9463, 0.25, 0.7028], ["H", "4f", 0.3887, 0.0208, 0.7674]], "relaxed_in": "r²SCAN", "starting_structure": "a guess, made by putting other elements into another crystal's structure, and relaxing or resizing it with learned potentials"}, "ground_state": {"method": "r²SCAN", "program": "dft", "energy_above_hull_meV_per_atom": 0, "band_gap_eV": 2.84, "magnetic_order": "none"}, "notes_on_the_results": {"notes": ["With 2% less and more volume (steps of 0.02 in ln V), and the shape and atoms relaxed, the pressure changes by +0.45 and −0.42 GPa, which is a bulk modulus of 21.8 GPa. Each 1% of volume changes a by 0.35%, b by 0.34% and c by 0.26%, and the angles too.", "The r²SCAN gap changes by −7 meV when squeezed and by +6 meV when stretched, so dE/d ln V is 0.32 eV and dE/dP is −14.9 meV per GPa.", "The least direct gap changes by +7 meV when squeezed and by −7 meV when stretched, so its dE/d ln V is −0.36 eV and its dE/dP is 16.7 meV per GPa.", "A slope of under 1 eV in the volume is within the method's error, so even its sign is unsure."]}, "run_times": {"this_property": ["r²SCAN relaxation in a fixed cell, 9 runs (14 atoms, 168 k-points): from 8 s (2 steps) to 45 s (4 steps) on 16 vCPUs (Intel Xeon), summing to 3.5 min.", "r²SCAN single point with band energies, 3 runs (14 atoms, bands at 70 k-points): from 7 s to 11 s (both of those: 40 k-points) on 16 vCPUs (Intel Xeon), summing to 29 s.", "Together these used 64 vCPU-minutes."]}}